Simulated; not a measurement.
{"title": "Selective deposition: binding and first reactions of TiBr₄ [titanium tetrabromide] on bare Cu(111)", "notation": "A star marks what is bound to the surface.", "series": [{"series": "Selective deposition: TiBr₄ [titanium tetrabromide] on each surface", "what_changes": "the surface"}, {"series": "Selective deposition: each precursor on bare Cu(111)", "what_changes": "the precursor"}], "method": {"slab": "The slab was cut from the bulk crystal, with 4 atomic layers. The lowest 2 are held at the bulk's places. For this record DFT relaxed all but the 32 held atoms of the slab's 64 (Cu₆₄), in a periodic cell of 10.07 by 10.07 Å at 120° (0.88 nm²) that is 25 Å high.", "dft": "Plane-wave PAW DFT, with a cutoff of 510 eV (around which the plane waves fade out), a 4×4 mesh of k-points shifted from Γ by 0.5 and 0.5 of a step, Gaussian smearing of 0.2 eV and a dipole correction. Each gas is one molecule in a box, at the same cutoff. Structures were converged on r²SCAN+rVV10's own forces, to 0.03 eV/Å unless a doubt says otherwise, by our optimiser, in which a learned potential only chooses the next point. Each energy is then a single point with a search for lower electronic states, magnetic ones included. The values in optB88-vdW, rev-vdW-DF2 and RPBE are such single points on r²SCAN+rVV10's structures, and not those methods' own minima or saddles. RPBE has no dispersion term, so can put a state that dispersion binds, as it does a large adsorbed molecule, far too high.", "search_for_poses": "Poses of the whole molecule were proposed by the learned potential PET-MAD-S 1.6.0 and another learned potential, from 208 starts and by brief heating. DFT relaxed 6 of the lowest. The bound state is the lowest that stayed whole, of those and of the reactions' own starts, and a lower one may exist.", "search_for_reactions": "The sorts of reaction were chosen by rule, from the molecule's groups and the face's sites. Each was searched with the potential PET-MAD (PET-MAD-S 1.6, learned from r²SCAN without spin), with D3(BJ) added, from many docked starts at a few sites of each kind and from the lowest poses, by climbing from half-made bonds and by driving them. DFT followed the likeliest paths of the likeliest sorts, going by their tops and by how firmly their products are held. A product is its own path's, and a lower one may lie at another site. A saddle has a negative curvature in DFT, and was followed down on both sides. No barrier was searched for between the gas, the bound state and a path's own start. A lower path, or another reaction altogether, may exist.", "warnings": "The optimiser's points go through the program's interface for dynamics, which can warn of a trajectory's energy whenever the search jumps to an unrelated structure. A real change of electronic state at a given structure shows against its single point, and is then listed as a doubt.", "states": "All of these are r²SCAN+rVV10's, unless a key names another method. An atom's number is its place in the cell, and a bonded neighbour is any atom within about 1.3 times the sum of the covalent radii, which at a saddle can be a mere contact. Energies count from the surface before the step, with any arriving gas far away. An imaginary wavenumber is from DFT's curvature along a direction that the optimiser's model gave, so its size is a lower limit. Atoms' moments are Hirshfeld's. Where a molecule has no bound empty level, its LUMO is a state of its box. A d band's centre is taken from 10 eV below the Fermi level to 5 eV above. The dipole is the whole cell's, and is positive where its positive end is on top. Lists of vibrations hold the other atoms still, and so can give a smaller imaginary one. Positions are those of the molecule and the atoms that hold it, with the vacuum along +z."}, "known_errors": ["This method's transition states missed our check against measurements: r²SCAN+rVV10 put 18 of 19, mostly of small molecules on silicon and metals, lower against the gas than experiments do, and was off by 0.38 eV on average (76% of their mean size, or 3.7 decades in a rate at 250 °C), and rev-vdW-DF2 by 0.30 eV (59%). A second check judged r²SCAN+rVV10's mean errors by pass marks that we fixed beforehand. Its measurements are mostly of small molecules, and its desorptions mostly of weakly bound ones, near 200 K. The 55 free-energy barriers to desorption from metals were 22% off, mostly too high, which passes, but is no better than guessing one value for all (rev-vdW-DF2 was 30% off, mostly too low, and misses). Without Au and Ag r²SCAN+rVV10's error is 32%, which would miss. The 31 on bare oxides and graphite were 18% off, which passes (rev-vdW-DF2 was 29% off, and misses). The 20 prefactors of desorption were 1.5 decades off, mostly too high, which only just passes, but is no better than guessing one value for all. The 16 free-energy barriers to a first reaction on metals were 26% off, mostly too low, which misses (rev-vdW-DF2 was 26% off, mostly too low, and misses). The 14 free-energy barriers to a layer's decomposition on metals were 51% off, mostly too high, which misses, and is no better than guessing one value for all (rev-vdW-DF2 was 50% off, and misses). The worst was four times too high, in a perfect layer that left its fragments no free site, and 3 more layers gave no value. The 10 chances that a precursor reacts at a collision were 4.2 decades off, too high in 8, which misses, and is no better than guessing one value for all (rev-vdW-DF2 was 4.0 decades off, too high in 8, and misses). About half of those references are our estimates from the dose that saturates a face, whereas the calculation is for its best site. The 12 chances that H₂ or CH₄ reacts at a collision with a metal were 1.6 decades off, too high in 12, which passes (rev-vdW-DF2 was 1.0 decades off, too high in 10, and passes). The 43 full layers' densities were 27% off, which misses. On metals the outcome was right for 42 of 43 molecules that react on heating, and 18 of 27 that leave whole, which misses. Another 5 of its slowest cases hadn't ended. No rate was checked for a precursor of Mo, Ru or Hf, on a native oxide, or for any precursor on a layer.", "In r²SCAN+rVV10, 39 bound states moved by 0.02 eV on average (1% of the binding), and by 0.2 eV at most. The tops of 34 fastest reactions moved by 0.11 eV (11% of the barrier): four were lower by 0.1 to 0.5 eV, and three were higher, the worst by 0.8 and 1.2 eV. Once a slower reaction's top fell by 0.5 eV, which made it the fastest. Both searches share their potentials and their rules for sites, so they can miss the same path.", "Outside the rates, energies are electronic ones, extrapolated to no smearing, with no zero-point, thermal or entropy terms and no spin–orbit coupling. They hold for this slab and coverage, and the slab's size wasn't varied for this case.", "The face is one ideal slab, without steps, defects or impurities other than any that its description names, and it carries one such molecule in each cell.", "These are calculated steps on ideal slabs, and no forecast of whether or where a film grows, even where the methods agree. A rule that we built on such steps called 22 of 50 published cases of selective deposition rightly (44%), where always saying “no selectivity” gets 25."], "binding": {"value": {"quantity": "adsorption energy, which is negative where it binds. With its sign turned it's the barrier to desorption, if none lies in the way of adsorption", "eV": {"r²SCAN+rVV10": -1.97, "optB88-vdW": -1.33, "rev-vdW-DF2": -1.31, "RPBE": 0.53}, "agreement": "The slab's 3 methods with dispersion agree on the sign, and span 0.66 eV, or 34% of r²SCAN+rVV10's value. RPBE, without dispersion, has the opposite sign to r²SCAN+rVV10."}, "relaxed_poses_above_the_lowest_in_r²SCAN+rVV10_eV": "0.00, 0.00, 0.00, 0.00, 0.00, 0.00. These are the relaxations' own energies, before any search for a lower magnetic state.", "held_by": "1 bond between its Ti and the face's Cu and 6 bonds between its Br and the face's Cu", "shortest_distances_Å": {"its Ti to the face's Cu": 2.32, "its Br to the face's Cu": 2.55}, "its_most_stretched_bond": "Ti–Br, by 11%", "states": {"the surface alone": {"bonded_neighbours_Å": {"Cu60": "9 Cu at 2.50 to 2.52", "Cu61": "9 Cu at 2.50 to 2.52"}, "bader_charges_e": {"Cu60": -0.03, "Cu61": -0.03}, "work_function_eV": 4.93, "d_band_centres_from_the_fermi_level_eV": {"Cu60": -2.64, "Cu61": -2.64}, "dipole_e_Å": 0.0}, "the free molecule": {"bonded_neighbours_Å": {"Ti65": "Br67 2.32, Br68 2.32, Br69 2.32, Br66 2.32", "Br66": "Ti65 2.32"}, "bader_charges_e": {"Ti65": 1.87, "Br66": -0.47}, "homo_lumo_gap_eV": {"r²SCAN+rVV10": 3.4}}, "the bound molecule": {"bonded_neighbours_Å": {"Cu60": "9 Cu at 2.52 to 2.61, Br66 2.55", "Cu61": "Ti65 2.32, 9 Cu at 2.37 to 2.55", "Ti65": "Cu61 2.32, Br67 2.50, Br66 2.50, Br68 2.58, Br69 2.58", "Br66": "Ti65 2.50, Cu60 2.55"}, "bader_charges_e": {"Cu60": 0.09, "Cu61": -0.36, "Ti65": 1.64, "Br66": -0.54, "sum over the atoms from the gas": -0.5}, "work_function_eV": 4.79, "dipole_e_Å": 0.07}}, "vibrations": {"method": "r²SCAN+rVV10, harmonic, with imaginary wavenumbers written as negative", "moving_atoms": "Br4Ti", "zero_point_energy_less_the_reactants_eV": -0.01, "wavenumbers_per_cm": [265, 242, 214, 157, 133, 101, 98, 97, 91, 83, 77, 67, 28, 26, 25]}, "positions_Å": "Cu49 0.01 5.82 12.17; Cu50 -1.27 7.99 12.26; Cu57 -5.06 5.83 12.18; Cu60 -3.78 3.64 12.26; Cu61 -2.53 5.82 11.91; Cu62 -3.80 8.01 12.18; Cu64 -1.26 3.63 12.17; Ti65 -2.52 5.81 14.23; Br66 -3.73 3.70 14.81; Br67 -1.30 7.92 14.81; Br68 -4.74 7.09 14.50; Br69 -0.29 4.53 14.48"}, "reactions": [{"sort": "scission of its Ti–Br bond", "equation": "TiBr₄ → TiBr₃* + Br*", "reacting_bonds": {"where_the_path's_search_began": "over one Cu atom", "bonds_to_break": ["Ti65–Br67"], "pairs_that_the_search_drew_together": ["Ti65–Cu60", "Br67–Cu60"]}, "outcome": "One saddle was found on the path. Another proposed path has a saddle 0.15 eV lower in r²SCAN+rVV10, but was passed over, as its product was poorer or its other stages higher or not found.", "doubts": ["Some of these results are doubtful; see the notes after them."], "values": [{"quantity": "barrier, from the bound molecule to the highest saddle", "eV": {"r²SCAN+rVV10": 0.13, "optB88-vdW": 0.13, "rev-vdW-DF2": 0.13, "RPBE": 0.1}, "agreement": "The slab's 3 methods with dispersion span 0.00 eV, or 0% of r²SCAN+rVV10's value."}, {"quantity": "energy of the highest saddle, from the reactants apart", "eV": {"r²SCAN+rVV10": -1.84, "optB88-vdW": -1.21, "rev-vdW-DF2": -1.18, "RPBE": 0.63}, "agreement": "The slab's 3 methods with dispersion agree on the sign, and span 0.66 eV, or 36% of r²SCAN+rVV10's value. RPBE, without dispersion, has the opposite sign to r²SCAN+rVV10."}, {"quantity": "reaction energy with all the products on the surface, from the reactants apart", "eV": {"r²SCAN+rVV10": -1.98, "optB88-vdW": -1.38, "rev-vdW-DF2": -1.34, "RPBE": 0.39}, "agreement": "The slab's 3 methods with dispersion agree on the sign, and span 0.64 eV, or 32% of r²SCAN+rVV10's value. RPBE, without dispersion, has the opposite sign to r²SCAN+rVV10."}], "notes": ["In the potential, 1 of the 42 paths that were found reached the product with no saddle."], "states": [{"state": "the path's start", "is": "a minimum", "energy_eV": -1.96, "lengths_Å": {"Ti65–Br67": 2.5, "Ti65–Cu60": 3.18, "Br67–Cu60": 2.53}, "bonded_neighbours_Å": {"Cu60": "9 Cu at 2.52 to 2.61, Br67 2.53", "Ti65": "Cu64 2.32, Br69 2.50, Br67 2.50, Br68 2.57, Br66 2.57", "Br67": "Ti65 2.50, Cu60 2.53"}, "bader_charges_e": {"Cu60": 0.09, "Ti65": 1.64, "Br67": -0.54, "sum over the atoms from the gas": -0.5}, "work_function_eV": 4.79, "dipole_e_Å": 0.07, "other_bonds_since_the_reactants": "Cu49–Br68, Cu52–Br69, Cu59–Br66, Cu61–Br68, Cu63–Br66 and Cu64–Ti65 formed"}, {"state": "the saddle", "is": "a saddle", "energy_eV": -1.84, "lengths_Å": {"Ti65–Br67": 3.02, "Ti65–Cu60": 2.88, "Br67–Cu60": 2.48}, "imaginary_wavenumber_per_cm": 49, "bonded_neighbours_Å": {"Cu60": "Br67 2.48, 9 Cu at 2.49 to 2.57, Ti65 2.88", "Ti65": "Cu64 2.35, Cu60 2.88, Cu59 3.02, Cu61 3.10, Br68 2.46, Br66 2.48, Br69 2.48, Br67 3.02", "Br67": "Cu60 2.48, Cu55 2.69, Cu56 2.70, Ti65 3.02"}, "bader_charges_e": {"Cu60": 0.04, "Ti65": 1.6, "Br67": -0.5, "sum over the atoms from the gas": -0.52}, "moments_muB": {"cell": 0.74, "Cu60": 0.01, "Ti65": 0.61, "Br67": 0.01}, "work_function_eV": 4.86, "dipole_e_Å": 0.04, "other_bonds_since_the_reactants": "Cu52–Br69, Cu55–Br67, Cu56–Br67, Cu59–Ti65, Cu59–Br66, Cu61–Ti65, Cu61–Br68 and Cu64–Ti65 formed"}, {"state": "the path's end", "is": "a minimum", "energy_eV": -1.98, "lengths_Å": {"Ti65–Br67": 4.17, "Ti65–Cu60": 3.38, "Br67–Cu60": 2.58}, "bonded_neighbours_Å": {"Cu60": "9 Cu at 2.49 to 2.59, Br67 2.58", "Ti65": "Cu64 2.32, Cu52 3.08, Br68 2.40, Br66 2.40, Br69 2.40", "Br67": "Cu56 2.45, Cu55 2.48, Cu60 2.58"}, "bader_charges_e": {"Cu60": 0.1, "Ti65": 1.64, "Br67": -0.45, "sum over the atoms from the gas": -0.39}, "work_function_eV": 4.76, "dipole_e_Å": 0.09, "other_bonds_since_the_reactants": "Cu52–Ti65, Cu52–Br69, Cu55–Br67, Cu56–Br67, Cu59–Br66, Cu61–Br68 and Cu64–Ti65 formed"}], "vibrations_at_its_top": {"method": "r²SCAN+rVV10, harmonic, with imaginary wavenumbers written as negative", "moving_atoms": "Br4Ti", "zero_point_energy_less_the_reactants_eV": -0.01, "wavenumbers_per_cm": [294, 239, 225, 159, 131, 96, 89, 84, 79, 74, 63, 32, 25, 20, -46]}, "positions_Å": {"the saddle": "Cu52 11.29 3.64 12.26; Cu55 5.02 1.44 12.18; Cu56 3.75 3.65 12.18; Cu59 7.59 1.43 12.20; Cu60 6.32 3.65 12.13; Cu61 7.56 5.83 12.25; Ti65 8.27 3.56 14.23; Br66 8.23 1.12 14.70; Br67 5.29 3.06 14.31; Br68 7.56 5.83 14.84; Br69 10.67 3.83 14.80", "the path's end": "Cu52 11.28 3.65 12.24; Cu55 5.03 1.40 12.18; Cu56 3.73 3.67 12.15; Cu59 7.59 1.45 12.22; Cu60 6.32 3.65 12.18; Cu61 7.56 5.81 12.26; Cu64 8.81 3.64 11.96; Ti65 8.97 3.66 14.28; Br66 8.26 1.46 14.92; Br67 4.87 2.88 14.17; Br68 7.69 5.56 14.97; Br69 11.28 3.96 14.87"}, "notes_on_the_results": {"doubts": ["The single point of the saddle has a force of 0.29 eV/Å, where the run that made its structure had 0.02. That run had no spin, and the single point has moments."]}}], "rates": {"about": "Rates are by transition-state theory, from each named method's energies on r²SCAN+rVV10's structures, with a value for each temperature. The spread is the range of the methods' logarithms. rev-vdW-DF2 and optB88-vdW are close kin, so their agreement shows little. Gases are ideal, with their translation, rigid rotation, symmetry number and spin. Calculated vibrations are r²SCAN+rVV10's harmonic ones, of the whole molecule and of the surface's light atoms that it engages. A small imaginary one counts as real, and any under 50 cm⁻¹ is raised to that. Every site is taken to cover 0.2 nm², to match the calculated one, to ignore its neighbours and to trap each molecule that strikes it while it's empty. Desorption follows from that by detailed balance. “At once” marks a constant over kT/h, about 10¹³ s⁻¹, where this theory fails and no spread is given. A reaction's rate is how fast an unreacted site is converted for good, if that were its only reaction. A product can fall back until its by-product leaves, or until a further step uses it up, which is assumed to take a second. Only the time that a site spends unreacted is counted, so a rate can exceed that step's. The rate includes the wait for a molecule, so it can't exceed the collisions, and methods that all reach that limit may still differ on the barrier. Tunnelling, other conformers and a weakly bound molecule's free gliding are left out, so the spread isn't the whole error. These are single steps on an ideal face, and not rates of growth.", "celsius": [150, 250, 350, 450], "gas_pressure_Pa": 10, "log10_collisions_with_a_site_per_second": [4.1, 4.1, 4.0, 4.0], "the_whole_molecule": {"vibrations": "calculated", "entropy_of_adsorption_J_per_mol_K_at_250_C_and_1_bar": -173, "desorption": {"log10_prefactor_per_second_at_250_C": 16.9, "arrhenius_activation_energy_eV_at_250_C": {"r²SCAN+rVV10": 1.86, "rev-vdW-DF2": 1.21, "optB88-vdW": 1.23}, "log10_rate_constant_per_second": {"r²SCAN+rVV10": [-5.3, -1.0, 1.8, 3.9], "rev-vdW-DF2": [2.5, 5.3, 7.1, 8.5], "optB88-vdW": [2.3, 5.1, 7.0, 8.3], "spread": [7.8, 6.3, 5.3, 4.6]}}, "log10_share_of_sites_taken_if_it_did_not_react": {"r²SCAN+rVV10": [0.0, 0.0, 0.0, -0.2], "rev-vdW-DF2": [0.0, -1.2, -3.1, -4.4], "optB88-vdW": [0.0, -1.1, -2.9, -4.3], "spread": [0.0, 1.2, 3.1, 4.2]}}, "reactions": [{"equation": "TiBr₄ → TiBr₃* + Br*", "note": "By r²SCAN+rVV10 at 150 °C its product mostly falls back, so its rate rests on the assumed further step, and would be higher if that is quicker, as when its parts move apart on the metal or one of them desorbs.", "vibrations": "calculated", "over_its_transition_state_from_the_bound_molecule": {"log10_prefactor_per_second_at_250_C": 12.6, "arrhenius_activation_energy_eV_at_250_C": {"r²SCAN+rVV10": 0.13, "rev-vdW-DF2": 0.13, "optB88-vdW": 0.13}, "log10_rate_constant_per_second": {"r²SCAN+rVV10": [11.1, 11.4, 11.6, 11.7], "rev-vdW-DF2": [11.0, 11.3, 11.5, 11.6], "optB88-vdW": [11.0, 11.3, 11.5, 11.7], "spread": [0.1, 0.1, 0.1, 0.1]}}, "log10_reverse_rate_constant_per_second": {"r²SCAN+rVV10": [10.4, 10.7, 10.9, 11.0], "rev-vdW-DF2": [10.1, 10.4, 10.7, 10.9], "optB88-vdW": [9.9, 10.3, 10.6, 10.8], "spread": [0.5, 0.4, 0.3, 0.2]}, "log10_rate_of_first_reaching_its_product_per_site_per_second": {"r²SCAN+rVV10": [4.1, 4.1, 4.0, 4.0], "rev-vdW-DF2": [4.1, 4.1, 4.0, 4.0], "optB88-vdW": [4.1, 4.1, 4.0, 4.0], "spread": [0.0, 0.0, 0.0, 0.0]}, "log10_rate_per_site_per_second": {"r²SCAN+rVV10": [0.7, 0.7, 0.7, 0.4], "rev-vdW-DF2": [0.9, -0.4, -2.3, -3.7], "optB88-vdW": [1.1, 0.0, -2.0, -3.4], "spread": [0.4, 1.1, 3.0, 4.1]}}]}, "run_times": ["placing of the adsorbate's starts, by geometry alone: 2 s on 4 vCPUs (AMD EPYC).", "relaxations with a learned potential, and not DFT, 2 runs (69 atoms): 4 to 32 s each on one shared H100.", "anneals by molecular dynamics, and relaxations with a learned potential, and not DFT, 2 runs (69 atoms): 33 to 42 s each on one shared H100.", "search for poses with the learned potential PET-MAD-S 1.6.0 and D3 (69 atoms): 906 s on 16 vCPUs (AMD EPYC).", "r²SCAN+rVV10 relaxation, with the learned potential PET-MAD choosing the steps, 8 runs (64 to 69 atoms): 83 to 1,087 s each on 16 vCPUs (AMD EPYC, Intel Xeon).", "r²SCAN+rVV10 single point, with a search for lower electronic states, 6 runs (64 to 69 atoms): 494 to 1,104 s each on 16 vCPUs (AMD EPYC, Intel Xeon).", "r²SCAN+rVV10 relaxation of a molecule in the DFT code, with the learned potential PET-MAD choosing the steps (5 atoms): 18 s on 8 vCPUs (AMD EPYC).", "r²SCAN+rVV10 single point of a molecule in the DFT code, with a search for lower electronic states (5 atoms): 23 s on 8 vCPUs (AMD EPYC).", "search for the step's paths with the learned potential PET-MAD and D3(BJ) (69 atoms): 1,899 s on 16 vCPUs (AMD EPYC).", "r²SCAN+rVV10 search for saddles and their ends in the DFT code, with the learned potential PET-MAD choosing the steps (69 atoms): 1,776 s on 32 vCPUs (AMD EPYC).", "rev-vdW-DF2 single point of a molecule in the DFT code, with a search for lower electronic states (5 atoms): 23 s on 8 vCPUs (AMD EPYC).", "optB88-vdW single point of a molecule in the DFT code, with a search for lower electronic states (5 atoms): 25 s on 8 vCPUs (AMD EPYC).", "RPBE single point of a molecule in the DFT code, with a search for lower electronic states (5 atoms): 13 s on 8 vCPUs (AMD EPYC).", "rev-vdW-DF2 single point, with a search for lower electronic states, 2 runs (64 to 69 atoms): 218 to 665 s each on 16 vCPUs (AMD EPYC, Intel Xeon).", "optB88-vdW single point, with a search for lower electronic states, 2 runs (64 to 69 atoms): 267 to 484 s each on 16 vCPUs (AMD EPYC, Intel Xeon).", "RPBE single point, with a search for lower electronic states, 2 runs (64 to 69 atoms): 198 to 565 s each on 16 vCPUs (AMD EPYC).", "rev-vdW-DF2 single points on 3 structures in the DFT code, with a search for lower electronic states (69 atoms): 722 s on 32 vCPUs (AMD EPYC).", "optB88-vdW single points on 3 structures in the DFT code, with a search for lower electronic states (69 atoms): 733 s on 32 vCPUs (AMD EPYC).", "RPBE single points on 3 structures in the DFT code, with a search for lower electronic states (69 atoms): 883 s on 32 vCPUs (AMD EPYC).", "r²SCAN+rVV10 force constants by finite differences in the DFT code, 3 runs (69 atoms): 1,024 to 1,520 s each on 16 vCPUs (AMD EPYC, Intel Xeon).", "r²SCAN+rVV10 force constants by finite differences in the DFT code (5 atoms): 84 s on 8 vCPUs (AMD EPYC)."]}